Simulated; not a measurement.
{"formula": "Rb5AuO2Te", "space_group": "P4/mmm", "property": "spin–orbit splittings at the band edges", "method": {"name": "r²SCAN with spin–orbit coupling", "program": "dft", "known_error": "In our tests on 11 semiconductors with no atom heavier than tellurium, r²SCAN's split-off energies were typically 5% under the measured ones (in Carrier and Wei, arXiv:cond-mat/0403409), while its gaps are usually too narrow, and its spin splittings have had only one test against measurement (Sakano et al., arXiv:1205.3005)."}, "notes": ["The bands, and so the gap, were made self-consistent with spin–orbit coupling, with no atom moved.", "The crystal has an inversion, which with time reversal keeps every level twofold, so no band's spins are split.", "The remaining notes are on the crystal's structure and ground state.", "In our tests on compounds of Rh, Ir, Pd, Pt or Au with oxygen or a halogen, the gap in r²SCAN+rVV10 was typically 30 to 50% narrower than HSE06's, which may itself be too wide.", "With spin–orbit coupling a gap in r²SCAN+rVV10 is usually too narrow, so it needn't be nearer the real one than the gap without."], "values": {"r²SCAN_gap_without_the_coupling_eV": 1.41, "r²SCAN_gap_with_the_coupling_eV": 1.29, "valence_top_at": "Z", "conduction_bottom_at": "X", "valence_spin_splitting_meV": 0, "valence_spin_splitting_coefficient_α_eV_Å": 0, "conduction_spin_splitting_meV": 0, "conduction_spin_splitting_coefficient_α_eV_Å": 0}, "structure": {"cell": {"a": 5.616, "c": 9.444}, "sites": [["Rb", "1a", 0, 0, 0], ["Rb", "4i", 0, 0.5, 0.2647], ["Au", "1b", 0, 0, 0.5], ["O", "2g", 0, 0, 0.2882], ["Te", "1c", 0.5, 0.5, 0]], "relaxed_in": "r²SCAN+rVV10", "starting_structure": "a calculated one from the Alexandria database"}, "ground_state": {"method": "r²SCAN+rVV10", "program": "dft", "energy_above_hull_meV_per_atom": 0, "magnetic_order": "none"}, "notes_on_the_results": {"notes": ["Without the coupling, neither edge is a threefold level that lies clear of the other bands, so no split-off energy is given."]}, "run_times": {"this_property": ["r²SCAN single point, 2 runs (9 atoms): 16 s (36 k-points) and 28 s (128 k-points) on 4 vCPUs (Intel Xeon).", "r²SCAN single point with band energies, 2 runs (9 atoms, 36 k-points): 20 s (bands at 43 k-points) and 22 s (bands at 19 k-points) on 4 vCPUs (Intel Xeon).", "r²SCAN+SOC single point with band energies (9 atoms, 36 k-points, with a search for the band edges over many further k-points): 10 s on 16 vCPUs (Intel Xeon).", "Together these used 8.4 vCPU-minutes."]}}